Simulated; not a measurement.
{"formula": "C10H14CdN4O4", "space_group": "P-1", "property": "relaxed structure and formation energy", "method": {"name": "r²SCAN+rVV10", "program": "dft", "known_error": "On molecular and organic crystals with hydrogen in our tests, none with a Hubbard U, it put 14 formation energies 0.1 eV per atom below their measured enthalpies, and made volumes 5% too small, on average. Its competing phases and elements may have used one too. Put on one zero, their energies agreed within 0.13 meV per atom in nine of ten, but about one magnetic run in fifty ended in another state."}, "notes": ["The hull is built from a list of measured and predicted phases of these elements, in the same method. Most of those were relaxed by a learned potential and then loosely by DFT, which in a few left the potential's cell as it was.", "The formation energy leaves out zero-point energy, which matters with so much hydrogen, and in our tests those of compounds rich in N–H bonds lay 0.06 to 0.19 eV per atom below their measured enthalpies.", "An organic compound can lie far above the hull and still keep, since its bonds change only over high barriers.", "The groups are judged by their atoms' distances, and leave out bonds to metals.", "A label such as C1 counts that element's sites, in the structure's order.", "The formation energy is relative to hcp Cd, graphite, O₂ molecules, N₂ molecules and H₂ molecules.", "Our list of phases has no other structure of this formula, so none was compared.", "The gap in r²SCAN+rVV10 is typically 20 to 30% too narrow, by our tests."], "values": {"formation_energy_eV_per_atom": -0.34, "energy_above_hull_meV_per_atom": 172, "cohesive_energy_eV_per_atom": 4.63, "band_gap_eV": 4.86, "gap_is_direct": false, "least_direct_gap_eV": 5.04, "density_g_per_cm3": 1.98, "volume_Å3_per_atom": 9.32, "magnetic_order": "none", "covalent_groups_of_non_metals_per_formula_unit": {"C3H4N2": 2, "C2H3O2": 2}, "dimensions_of_bonding": 1, "is_polar": false, "nearest_neighbours_Å": {"N–H": 1.04, "C–H": 1.08, "C–O": 1.26, "C–N": 1.34, "Cd–N": 2.28}, "neighbours": {"Cd": "2 N at 2.28 Å and 4 O (2 at 2.30 and 2 at 2.38 Å) [CdN₂O₄ octahedron, angles 84 to 96°]", "C1": "1 H at 1.08 Å and 2 C at 1.39 and 1.40 Å (C–C–C 105°)", "C2 and C3": "1 H at 1.08 Å, 1 N at 1.34 Å and 1 C at 1.39 to 1.40 Å (N–C–C 107 to 110°)", "C4": "3 H at 1.09 Å and 1 C at 1.51 Å", "C5": "2 O at 1.26 and 1.27 Å (124° apart) and 1 C at 1.51 Å", "O1 and O2": "1 C at 1.26 to 1.27 Å and 1 Cd at 2.30 to 2.38 Å (C–O–Cd 121 to 129°)", "N1": "1 C at 1.34 Å, 1 N at 1.34 Å (C–N–N 106°) and 1 Cd at 2.28 Å", "N2": "1 H at 1.04 Å, 1 C at 1.34 Å and 1 N at 1.34 Å (C–N–N 111°)", "H1, H2, H3, H4, H6 and H7": "1 C at 1.08 to 1.09 Å", "H5": "1 N at 1.04 Å, facing 1 O at 1.70 Å (N–H···O 168°)"}, "lowest_mixture_of_other_formulas": [{"formula": "NH4CH2O2N", "space_group": "Ibam", "share_of_atoms": 0.333, "formation_energy_eV_per_atom": -0.731, "structure_is_from": "the Materials Project"}, {"formula": "C", "share_of_atoms": 0.273}, {"formula": "NH3", "space_group": "P2_13", "share_of_atoms": 0.242, "formation_energy_eV_per_atom": -0.365, "structure_is_from": "the Materials Project"}, {"formula": "Cd(OH)2", "space_group": "Cm", "share_of_atoms": 0.151, "formation_energy_eV_per_atom": -1.19, "structure_is_from": "the Materials Project"}], "energy_above_that_mixture_meV_per_atom": 172}, "measured": ["Measured at 298 K: a = 5.025 Å, b = 7.867 Å, c = 8.898 Å, α = 76.62°, β = 89.94° and γ = 76.78° (Masciocchi et al., Inorganic Chemistry, 2006; COD 4333063). The relaxed volume is 7.6% smaller. In the measured cell, the relaxed fractional coordinates put the farthest atom 0.52 Å from its measured place.", "Measured: volume 10.08 Å³/atom (293 K, diffraction)."], "structure": {"cell": {"a": 5.13, "b": 7.584, "c": 8.948, "alpha": 67.68, "beta": 89.49, "gamma": 73.84}, "sites": [["Cd", "1a", 0, 0, 0], ["C", "2i", -0.0058, 0.6474, 0.6953], ["C", "2i", 0.0896, 0.7784, 0.7394], ["C", "2i", 0.2041, 0.3964, 0.2026], ["C", "2i", 0.4417, 0.7821, 0.3828], ["C", "2i", 0.4262, 0.1933, 0.7724], ["O", "2i", 0.1981, 0.1615, 0.7783], ["O", "2i", 0.4507, 0.7899, 0.1129], ["N", "2i", 0.041, 0.1883, 0.1397], ["N", "2i", 0.2195, 0.2948, 0.1069], ["H", "2i", 0.058, 0.5924, 0.6022], ["H", "2i", 0.2404, 0.8531, 0.6898], ["H", "2i", 0.2346, 0.7749, 0.3703], ["H", "2i", 0.328, 0.4944, 0.19], ["H", "2i", 0.3488, 0.2807, 0.0192], ["H", "2i", 0.4406, 0.9055, 0.4175], ["H", "2i", 0.4333, 0.354, 0.5199]], "relaxed_in": "r²SCAN+rVV10", "before_relaxation": {"source": "a measured one from the Crystallography Open Database", "space_group": "P-1", "cell": {"a": 5.025, "b": 7.867, "c": 8.898, "alpha": 76.62, "beta": 89.94, "gamma": 76.78}, "sites": [["Cd", "1a", 0, 0, 0], ["C", "2i", 0.017, 0.6013, 0.7099], ["C", "2i", 0.0955, 0.7484, 0.7467], ["C", "2i", 0.1867, 0.429, 0.1912], ["C", "2i", 0.431, 0.8055, 0.3735], ["C", "2i", 0.4425, 0.1661, 0.7815], ["O", "2i", 0.2216, 0.1247, 0.7929], ["O", "2i", 0.4269, 0.8098, 0.1061], ["N", "2i", 0.0488, 0.1983, 0.1423], ["N", "2i", 0.2208, 0.3078, 0.1063], ["H", "2i", 0.086, 0.5393, 0.6358], ["H", "2i", 0.2315, 0.8007, 0.6988], ["H", "2i", 0.2598, 0.7728, 0.3634], ["H", "2i", 0.2829, 0.5181, 0.1848], ["H", "2i", 0.3389, 0.3004, 0.0367], ["H", "2i", 0.3987, 0.9146, 0.4087], ["H", "2i", 0.4477, 0.2889, 0.5531]]}}, "notes_on_the_results": {"notes": ["DFT reaches this structure both by itself and after a learned potential has taken the relaxation's first steps. No distortion of lower symmetry was looked for, except any that an order of spins or orbitals brings, so the crystal may be unstable against one.", "Its volume ends 8% smaller than in the measured structure from which it began. The calculation leaves out thermal and zero-point expansion.", "The strongest bonds, judged by their lengths, form chains, and the shortest contact between those is O–H at 2.34 Å. Between atoms other than H it is N–N at 3.17 Å.", "No moments survive from a start with parallel spins.", "The band gap is indirect, from the zone-boundary point k = (0.5, 0.5, 0) to the zone-boundary point k = (0, 0.5, 0). The least direct gap lies at a point near k = (0.04, 0.35, 0.15). Here k is in the reciprocal axes of the conventional cell."]}, "run_times": {"relaxation_and_ground_state": ["The learned potential PET-MAD, first guess at the structure, which DFT may not use (33 atoms): 18 s on 4 vCPUs (Intel Xeon).", "r²SCAN+rVV10 single point, 2 runs (33 atoms, 36 k-points, spin-polarised): 11 to 12 s each on 16 vCPUs (AMD EPYC).", "r²SCAN+rVV10 relaxation, 5 runs (33 atoms): from 7 s (24 k-points, 2 steps) to 30 s (20 k-points, 16 steps) on 16 vCPUs (AMD EPYC), summing to 93 s.", "r²SCAN+rVV10 single point with band energies, 3 runs (33 atoms, 36 k-points): from 9 s (bands at 46 k-points) to 14 s (bands at 102 k-points) on 16 vCPUs (AMD EPYC), summing to 32 s.", "Together these used 41 vCPU-minutes."]}}